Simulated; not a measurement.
{"reaction": "[MoO₂(OH)₂(H₂O)] + C₂H₆O₂ ⇌ [MoO₂(C₂H₅O₂)(OH)(H₂O)] + H₂O", "what": "Exchange of hydroxide, oxide or water for C₂H₆O₂, to give Mo(VI) with 1 × ethylene glycol, at a net charge of 0", "ligand": {"name": "ethylene glycol", "as_a_neutral_molecule": "C₂H₆O₂", "SMILES_without_its_movable_protons,_and_with_its_donors_numbered": "[O-:1]CC[O-:2]"}, "about": "An equilibrium in water at 25 °C and infinite dilution, of the sort that decides what wet etches, cleans and polishes dissolve and keep in solution. A complex here has one central atom, and is given in its lowest form found, with whatever number of bound waters that has. Ions and ligands are crossed to fill series, so many of these species would really precipitate, polymerise or react further, or form too slowly to be seen, and none of that is considered.", "series": ["Exchange of hydroxide, oxide or water for C₂H₆O₂, to give M(VI) with 1 × ethylene glycol, at a net charge of 0", "Exchange of hydroxide, oxide or water for L, with a charge of 0, to give Mo(VI) with 1 × L, at a net charge of 0", "Exchange of hydroxide, oxide or water for C₂H₆O₂, to give Mo(VI) with n × ethylene glycol, at a net charge of 0", "Exchange of hydroxide, oxide or water for C₂H₆O₂, to give Mo(VI) with 1 × ethylene glycol, at a net charge of q"], "method": {"solvent": "There are two models of the water, both inside a continuum. The fuller one gives each solute 12 explicit outer waters, beyond any that are bound to its centre. The other has no outer waters. The continuum has no hydrogen bonds, and hydrates small or highly charged ions too weakly, so without outer waters a reaction that neutralises charge is often too favourable by many powers of ten.", "structures": "The learned potential OrbMol-v2, with a cheap continuum and corrections from DFT, searched the number of bound waters, the donors, the protons' places, the shape and the conformation. The lowest forms were then relaxed in B3LYP-D4 by PySCF, in C-PCM water with SMD's radii, with def2-SVP on H to F, def2-TZVP on heavier atoms (less the main groups' f functions), and diffuse functions on N, chalcogens and halogens. They were ranked by their free energy in ωB97M-V, the main method, less 8 kJ/mol for each bound water, which is our estimate of its gain from outer waters. The lowest was given outer waters, as were any close second and any likely form with one or two more bound waters, which may last only among outer ones. The lowest of those was then taken, by that method and the potential's vibrations, or by DFT's own where those were in doubt. It's used in every method. The model with no outer waters uses the form from which that cluster was begun, which needn't be its own lowest. Except under its clusters, a species is described below as it is with no outer waters.", "outer_waters": "The learned potential searched about 250 arrangements of the outer waters on that form, and B3LYP-D4 relaxed the whole of the likeliest cluster in which the solute keeps its protons and ligands. Its vibrations are from one-sided differences of DFT's forces, less the potential's estimate of their anharmonic error. A solute X has the chemical potential of X(H₂O)₁₂, less that of (H₂O)₁₂ at a twelfth of the liquid's concentration. One minimum so stands for the liquid's many arrangements. Bound waters may come off as it relaxes, which leaves more than 12 outer ones, and those further ones are subtracted at water's own chemical potential. The solute's conformation isn't searched again among the waters, so it may keep an inner hydrogen bond that they would really open. A free ligand, or an ion with only water's ligands, usually has the mean of two or three independent searches. Any CCSD(T) value with outer waters is ωB97M-V's, plus what CCSD(T) changes in the reaction without them, in which each proton is for this counted as H₃O⁺ less H₂O. There is none if a species has another form among the waters.", "free_energies": "All methods share the terms for nuclear motion: a rigid rotor with B3LYP-D4's unscaled harmonic vibrations, from differences of its forces, with Grimme's free-rotor entropy for modes under about 100 cm⁻¹. Small imaginary wavenumbers, which waters' nearly free turns often give, count as real. The terms include the spin's multiplicity and the symmetry number, which for a complex and its clusters is that of its donors on the nearest ideal polyhedron, halved if it's chiral and its ligand isn't. A linear complex has the whole molecule's, if that is larger. Other forms, conformers and orbital degeneracy aren't counted. Solutes are at 1 mol/L, and water is the pure liquid.", "stand_ins": "So it searched again, with a closed-shell element standing in for the centre, for the outer waters of [MoO₂(OH)₂(H₂O)], and for the outer waters of [MoO₂(C₂H₅O₂)(OH)(H₂O)]. DFT relaxed both results with the real element, and the second was taken if it was clearly lower or a new form.", "energies": "Final energies are single points by PySCF, in the def2-TZVPD basis with density fitting, in SMD's continuum of water at 25 °C, with SMD18's radii for Br and I and at least 2 Å for each metal. Elements past Kr have def2's scalar-relativistic core potentials, and there is no other relativity, no spin–orbit coupling and no counterpoise correction. The second continuum is C-PCM, with 1.2 times the van der Waals radii (1.32 Å for H, and at least 2.4 Å for metals) and no surface tensions. The values in a vacuum are on the same structures. There most ions with two or more negative charges don't bind their last electrons, which only the basis holds in. CCSD(T) is a composite estimate of its basis limit in a vacuum, with ωB97M-V's solvation energy added: Hartree–Fock in quadruple zeta, MP2's correlation extrapolated from triple and quadruple zeta (both by PySCF), and Psi4's DLPNO-CCSD(T) less its local MP2 in triple zeta, with its normal cut-offs, but for a tight one on pairs and looser ones on triples. The bases are jun-cc-pV(n+d)Z for H, B to F and Al to Cl, cc-pwCVnZ for the d block, and aug-cc-pwCVnZ less its highest diffuse shell for the heavier p block, with core potentials from Cu on. The d block's outer cores and the heavier p block's d shells are correlated, and other cores are frozen. On 14 small reactions of ours, the local approximation was 0.014 eV (0.6% of their mean size) from canonical CCSD(T) on average, and at most 0.04 eV (3%), and bound every complex a little too weakly. The local approximation can err more for a metal's oxo ions than for other species. On seven such reactions it was within 0.04 eV of canonical CCSD(T) for four, and off by 1.0, 2.2 and 2.3 powers of ten for the rest, the last being for HMnO₄'s pKa with no outer waters, which it puts at −2.0 against the canonical −4.3 (about 50% off).", "water": "With outer waters, a water molecule's chemical potential is the step from (H₂O)₁₂ to (H₂O)₁₃, by the means of about 16 searches of each. Without them, it's that of one molecule in the continuum, at 55.34 mol/L.", "properties": "Charges, spins and Wiberg's bond orders are of ωB97M-V's orbitals in SMD, in intrinsic atomic orbitals that are built on the free atoms' Hartree–Fock orbitals. The frontier levels are that calculation's too, where the lowest empty one is often a diffuse state, and the dipole is about the centre of mass.", "tests": "Of 464 species that were searched again with twice the starts, 13 came out over 14 kJ/mol lower with outer waters, which is 2.5 powers of ten in a constant, and 13 as much higher. The largest fall was 25 kJ/mol. Of 925 searches of outer waters on ions that had several, 1 ended over 25 kJ/mol above their middle one, or the lower of two. Such a stray is left out, but wouldn't be noticed in a complex with a ligand, which nearly always has only one. In 189 reactions with no outer waters, ωB97M-V/def2-QZVPPD was 2.9 kJ/mol from the main method on average (4.2% of their free energies' mean size). In 189 reactions with no outer waters, ωB97M-V by Psi4 was 0.9 kJ/mol from the main method on average (1.3% of their free energies' mean size).", "runs": "The runs below include those on rival forms, whose warnings needn't apply to the forms that are used."}, "results": [{"model": "with 12 outer waters", "equation": "[MoO₂(OH)₂(H₂O)] + C₂H₆O₂ ⇌ [MoO₂(C₂H₅O₂)(OH)(H₂O)] + H₂O", "known_error": "We found too few measured constants of this sort to check it. As a rough guide, this is the check of our binding constants. Against 553 binding constants that were measured, or follow from measured constants, ωB97M-V's values with 12 outer waters were 2.5 powers of ten off on average (50% of their mean size), with a mean error of +1.8.", "scatter": "Independent searches of one solute's outer waters scatter by about 6 kJ/mol, which here is a standard deviation of about 1.4 in the value.", "log₁₀ K of exchange": {"ωB97M-V": 5.6, "PBE0-D3(BJ)": 4.9, "r²SCAN-D4": 6.1, "CCSD(T)": 7.1}, "agreement": "The 4 methods agree in sign, and span 2.2, or 39% of ωB97M-V's value. They share the structures and the model of the water, whose errors aren't in that spread."}, {"model": "with no outer waters", "equation": "[MoO₂(OH)₂(H₂O)] + C₂H₆O₂ ⇌ [MoO₂(C₂H₅O₂)(OH)(H₂O)] + H₂O", "known_error": "We found too few measured constants of this sort to check it. As a rough guide, this is the check of our binding constants. Against 553 binding constants that were measured, or follow from measured constants, ωB97M-V's values with no outer waters were 9.3 powers of ten off on average (185% of their mean size), with a mean error of +9.3.", "log₁₀ K of exchange": {"ωB97M-V": 1.5, "PBE0-D3(BJ)": 1.1, "r²SCAN-D4": 2.3, "LC-ωPBE-D3(BJ)": 1.8, "CCSD(T)": 3.0}, "agreement": "The 5 methods agree in sign, and span 1.9, or 127% of ωB97M-V's value. They share the structures and the model of the water, whose errors aren't in that spread.", "in_another_continuum": {"ωB97M-V in C-PCM": 2.6}}], "free_energy's_parts_kJ_per_mol": {"ωB97M-V energy in a vacuum": -18.0, "ωB97M-V SMD solvation": -13.6, "B3LYP-D4 nuclear motion, with spin and symmetry": 22.9, "total with no outer waters": -8.7, "ωB97M-V change to the model with outer waters": -23.4, "total with 12 outer waters": -32.1}, "species": [{"species": "[MoO₂(OH)₂(H₂O)]", "spin": "singlet", "coordination_number": 5, "shape": "distorted trigonal bipyramidal", "opposite_each_other": ["H₂O and O"], "bonds_to_the_centre": [{"donor": "O", "B3LYP-D4_lengths_Å": [1.7, 1.703], "ωB97M-V_bond_orders": [1.75, 1.68]}, {"donor": "OH", "B3LYP-D4_lengths_Å": [1.896, 1.897], "ωB97M-V_bond_orders": [0.8, 0.8]}, {"donor": "H₂O", "B3LYP-D4_lengths_Å": [2.483], "ωB97M-V_bond_orders": [0.14]}], "ωB97M-V_charges_e": {"Mo": 1.93, "O, on average": -0.63, "OH, on average": -0.39, "H₂O": 0.1}, "most_positive_proton": {"on": "O", "ωB97M-V_charge_e": 0.43, "B3LYP-D4_bond_length_Å": 0.971}, "ωB97M-V_levels_eV": {"highest filled": -11.196, "lowest empty": 0.038}, "ωB97M-V_dipole_D": 10.47, "ωB97M-V_SMD_solvation_energy_kJ_per_mol": -120.3, "CCSD_T1_diagnostic": 0.0241, "B3LYP-D4_zero_point_energy_kJ_per_mol": 149.5, "symmetry_number": 1, "searched": {"relaxations by the learned potential": 264, "constitutions ranked by DFT": 19, "forms that DFT began to relax": 7}, "other_forms": [{"form": "[MoO₂(OH)₂]", "spin": "singlet", "shape": "tetrahedral", "donors": {"O": 2, "OH": 2}, "free_energy_above_it_with_no_outer_waters_kJ_per_mol": {"ωB97M-V": -6.1, "PBE0-D3(BJ)": -9.2, "r²SCAN-D4": -2.3, "LC-ωPBE-D3(BJ)": -9.4}}, {"form": "[MoO₂(OH)₂(H₂O)₂]", "spin": "singlet", "shape": "octahedral", "donors": {"O": 2, "OH": 2, "H₂O": 2}, "free_energy_above_it_with_no_outer_waters_kJ_per_mol": {"ωB97M-V": 10.7, "PBE0-D3(BJ)": 14.3, "r²SCAN-D4": 7.0, "LC-ωPBE-D3(BJ)": 12.9}}], "forms_compared_with_outer_waters": {"about": "Each is from its own search, and as DFT left it. Their free energies are by ωB97M-V and the learned potential's vibrations, and are unsure by about 10 kJ/mol. ", "forms": [{"form": "[MoO₂(OH)₂(H₂O)]", "spin": "singlet", "shape": "trigonal bipyramidal", "donors": {"O": 2, "OH": 2, "H₂O": 1}, "free_energy_kJ_per_mol": 0}, {"form": "[MoO₂(OH)₂(H₂O)₂]", "spin": "singlet", "shape": "octahedral", "donors": {"O": 2, "OH": 2, "H₂O": 2}, "free_energy_kJ_per_mol": 9}]}, "its_clusters_with_outer_waters": [{"hydrogen_bonds_given_to_the_outer_waters": 4, "hydrogen_bonds_taken_from_them": 5, "ωB97M-V_charge_on_them_e": 0.09, "B3LYP-D4_bonds_to_the_centre_Å": {"O": [1.704, 1.709], "OH": [1.871, 1.904], "H₂O": [2.471]}, "ωB97M-V_chemical_potential_less_that_with_no_outer_waters_kJ_per_mol": 11.8}, {"hydrogen_bonds_given_to_the_outer_waters": 4, "hydrogen_bonds_taken_from_them": 5, "ωB97M-V_charge_on_them_e": 0.13, "B3LYP-D4_bonds_to_the_centre_Å": {"O": [1.706, 1.715], "OH": [1.875, 1.879], "H₂O": [2.465]}, "ωB97M-V_chemical_potential_less_that_with_no_outer_waters_kJ_per_mol": 10.9}]}, {"species": "C₂H₆O₂", "spin": "singlet", "the_ligands'_movable_protons_are_on": {"alcohol O": 2}, "most_positive_proton": {"on": "O", "ωB97M-V_charge_e": 0.4, "B3LYP-D4_bond_length_Å": 0.97}, "ωB97M-V_most_negative_donor's_charge_e": -0.66, "ωB97M-V_levels_eV": {"highest filled": -10.149, "lowest empty": 1.141}, "ωB97M-V_dipole_D": 3.26, "ωB97M-V_SMD_solvation_energy_kJ_per_mol": -40.4, "CCSD_T1_diagnostic": 0.0103, "B3LYP-D4_zero_point_energy_kJ_per_mol": 222.2, "symmetry_number": 1, "searched": {"relaxations by the learned potential": 132, "constitutions ranked by DFT": 1, "forms that DFT began to relax": 4}, "its_clusters_with_outer_waters": [{"hydrogen_bonds_given_to_the_outer_waters": 2, "hydrogen_bonds_taken_from_them": 3, "ωB97M-V_charge_on_them_e": -0.06, "ωB97M-V_chemical_potential_less_that_with_no_outer_waters_kJ_per_mol": 10.6}, {"hydrogen_bonds_given_to_the_outer_waters": 2, "hydrogen_bonds_taken_from_them": 3, "ωB97M-V_charge_on_them_e": -0.03, "ωB97M-V_chemical_potential_less_that_with_no_outer_waters_kJ_per_mol": 19.2}, {"hydrogen_bonds_given_to_the_outer_waters": 2, "hydrogen_bonds_taken_from_them": 3, "ωB97M-V_charge_on_them_e": -0.04, "ωB97M-V_chemical_potential_less_that_with_no_outer_waters_kJ_per_mol": 11.1}]}, {"species": "[MoO₂(C₂H₅O₂)(OH)(H₂O)]", "spin": "singlet", "coordination_number": 6, "shape": "distorted octahedral", "opposite_each_other": ["H₂O and O", "O and alcohol OH of C₂H₅O₂"], "bonds_to_the_centre": [{"donor": "alcohol O of C₂H₅O₂", "B3LYP-D4_lengths_Å": [1.924], "ωB97M-V_bond_orders": [0.74]}, {"donor": "alcohol OH of C₂H₅O₂", "B3LYP-D4_lengths_Å": [2.392], "ωB97M-V_bond_orders": [0.18]}, {"donor": "O", "B3LYP-D4_lengths_Å": [1.708, 1.708], "ωB97M-V_bond_orders": [1.7, 1.7]}, {"donor": "OH", "B3LYP-D4_lengths_Å": [1.928], "ωB97M-V_bond_orders": [0.73]}, {"donor": "H₂O", "B3LYP-D4_lengths_Å": [2.429], "ωB97M-V_bond_orders": [0.15]}], "ωB97M-V_charges_e": {"Mo": 1.86, "C₂H₅O₂": -0.27, "H₂O": 0.1, "OH": -0.43, "O, on average": -0.64}, "the_ligands'_movable_protons_are_on": {"alcohol O, bound to the centre": 1}, "most_positive_proton": {"on": "O", "ωB97M-V_charge_e": 0.428, "B3LYP-D4_bond_length_Å": 0.971}, "ωB97M-V_levels_eV": {"highest filled": -10.444, "lowest empty": 0.22}, "ωB97M-V_dipole_D": 14.25, "ωB97M-V_SMD_solvation_energy_kJ_per_mol": -143.6, "CCSD_T1_diagnostic": 0.0218, "B3LYP-D4_zero_point_energy_kJ_per_mol": 315.3, "symmetry_number": 0.5, "searched": {"relaxations by the learned potential": 176, "constitutions ranked by DFT": 26, "forms that DFT began to relax": 9}, "other_forms": [{"form": "[MoO₂(C₂H₅O₂)(OH)]", "spin": "singlet", "shape": "trigonal bipyramidal", "donors": {"alcohol O of C₂H₅O₂": 1, "alcohol OH of C₂H₅O₂": 1, "OH": 1, "O": 2}, "the_ligands'_movable_protons_are_on": {"alcohol O, bound to the centre": 1}, "free_energy_above_it_with_no_outer_waters_kJ_per_mol": {"ωB97M-V": 0.5, "PBE0-D3(BJ)": -4.3, "r²SCAN-D4": 2.6, "LC-ωPBE-D3(BJ)": -2.2}}, {"form": "[MoO₂(C₂H₆O₂)(OH)₂]", "spin": "singlet", "shape": "trigonal bipyramidal", "donors": {"alcohol OH of C₂H₆O₂": 1, "OH": 2, "O": 2}, "the_ligands'_movable_protons_are_on": {"alcohol O, bound to the centre": 1, "alcohol O": 1}, "free_energy_above_it_with_no_outer_waters_kJ_per_mol": {"ωB97M-V": 12.9, "PBE0-D3(BJ)": 7.8, "r²SCAN-D4": 14.4, "LC-ωPBE-D3(BJ)": 12.8}}], "B3LYP-D4_harmonic_wavenumbers_cm⁻¹": "100 120 133 147 172 194 208 214 232 258 272 304 337 354 375 437 455 530 567 585 600 777 882 908 920 968 1044 1073 1105 1205 1242 1280 1366 1423 1452 1471 1565 3018 3061 3103 3128 3754 3773 3779 3832", "B3LYP-D4_atoms_Å": "Mo 0.000 0.000 0.000; O -0.313 1.621 0.988; C -1.612 2.099 1.299; C -2.437 2.087 0.027; O -2.190 0.789 -0.550; H -2.070 1.439 2.059; H -1.543 3.119 1.708; H -3.509 2.214 0.237; H -2.098 2.865 -0.674; O 0.477 1.688 -1.680; O -0.300 -0.930 -1.662; O -0.682 -1.121 1.094; O 1.694 -0.141 0.169; H 0.082 1.471 -2.539; H 0.140 2.571 -1.457; H -2.416 0.785 -1.494; H -1.187 -1.284 -1.839", "forms_compared_with_outer_waters": {"about": "Each is from its own search, and as DFT left it. Their free energies are by ωB97M-V and the learned potential's vibrations, and are unsure by about 10 kJ/mol. ", "forms": [{"form": "[MoO₂(C₂H₅O₂)(OH)(H₂O)]", "spin": "singlet", "shape": "octahedral", "donors": {"alcohol O of C₂H₅O₂": 1, "alcohol OH of C₂H₅O₂": 1, "H₂O": 1, "OH": 1, "O": 2}, "the_ligands'_movable_protons_are_on": {"alcohol O, bound to the centre": 1}, "free_energy_kJ_per_mol": 0}, {"form": "[MoO₂(C₂H₆O₂)(OH)₂]", "spin": "singlet", "shape": "trigonal bipyramidal", "donors": {"alcohol OH of C₂H₆O₂": 1, "OH": 2, "O": 2}, "the_ligands'_movable_protons_are_on": {"alcohol O, bound to the centre": 1, "alcohol O": 1}, "free_energy_kJ_per_mol": 29}]}, "its_clusters_with_outer_waters": [{"hydrogen_bonds_given_to_the_outer_waters": 4, "hydrogen_bonds_taken_from_them": 5, "ωB97M-V_charge_on_them_e": 0.11, "B3LYP-D4_bonds_to_the_centre_Å": {"alcohol O of C₂H₅O₂": [1.925], "alcohol OH of C₂H₅O₂": [2.331], "O": [1.716, 1.74], "OH": [1.897], "H₂O": [2.297]}, "ωB97M-V_chemical_potential_less_that_with_no_outer_waters_kJ_per_mol": -7.4}], "the_first_cluster's_B3LYP-D4_atoms_Å": "Mo 0.000 0.000 0.000; O -0.458 1.652 0.875; C -1.799 2.074 1.046; C -2.512 1.900 -0.283; O -2.121 0.602 -0.756; H -2.278 1.448 1.823; H -1.822 3.125 1.372; H -3.605 1.948 -0.161; H -2.188 2.663 -1.006; O 0.401 1.491 -1.700; O -0.201 -1.159 -1.489; O -0.679 -1.049 1.176; O 1.715 -0.012 0.291; H 0.450 1.189 -2.639; H 1.081 2.204 -1.558; H -2.176 0.578 -1.752; H -0.973 -1.812 -1.530; O 3.592 -0.207 -1.778; H 4.379 -0.652 -1.429; H 2.984 -0.108 -1.011; O 2.211 2.410 -5.253; H 2.655 2.123 -6.066; H 2.889 2.311 -4.541; O -2.176 -2.873 -1.592; H -2.666 -2.695 -0.756; H -2.751 -2.541 -2.323; O -3.607 -1.777 -3.672; H -3.408 -2.203 -4.520; H -3.120 -0.919 -3.693; O 0.370 0.626 -4.294; H 0.901 -0.190 -4.128; H 0.986 1.268 -4.728; O 2.254 3.398 -1.265; H 2.592 3.102 -0.387; H 2.930 3.088 -1.909; O -3.203 -2.236 0.916; H -2.368 -1.762 1.120; H -3.873 -1.537 0.856; O 1.722 -1.590 -3.373; H 1.022 -1.551 -2.679; H 2.492 -1.181 -2.922; O 3.008 2.309 1.184; H 3.957 2.130 1.265; H 2.608 1.443 0.957; O 3.915 2.155 -3.110; H 4.856 2.368 -3.204; H 3.878 1.279 -2.649; O 2.865 -1.766 2.149; H 2.473 -1.146 1.498; H 3.809 -1.549 2.149; O -2.240 0.600 -3.437; H -1.328 0.639 -3.817; H -2.703 1.377 -3.785"}], "run_times": ["a search by a learned potential (OrbMol-v2, with a cheap continuum), with single points by B3LYP-D4 in C-PCM water in PySCF, 3 runs (3 to 13 atoms): 18 to 114 s each on 8 vCPUs (AMD EPYC).", "relaxation of the likeliest forms by B3LYP-D4 in C-PCM water, in PySCF, 3 runs (13 to 20 atoms): 57 to 417 s each on 8 vCPUs (AMD EPYC, Intel Xeon).", "a search by a learned potential (OrbMol-v2, with a cheap continuum), with single points and forces by B3LYP-D4 in C-PCM water in PySCF, 2 runs (16 to 23 atoms): 176 to 640 s each on 8 vCPUs (AMD EPYC).", "relaxation of the likeliest forms by B3LYP-D4 in C-PCM water, in PySCF, 2 runs (3 to 10 atoms): 17 to 72 s each on 4 vCPUs (AMD EPYC).", "vibrations by B3LYP-D4 in C-PCM water, in PySCF, 4 runs (3 to 10 atoms): 5 to 217 s each on 4 vCPUs (AMD EPYC).", "def2-TZVPD single points in PySCF, in four functionals in SMD water, and in ωB97M-V also in C-PCM and a vacuum, 13 runs (3 to 20 atoms): 11 to 692 s each on 4 vCPUs (AMD EPYC, Intel Xeon).", "vibrations by B3LYP-D4 in C-PCM water, in PySCF, 4 runs (13 to 17 atoms): 144 to 356 s each on 16 vCPUs (AMD EPYC, Intel Xeon).", "a search for forms with more bound waters by a learned potential (OrbMol-v2, with a cheap continuum), with single points by B3LYP-D4 in C-PCM water in PySCF, 2 runs (16 to 20 atoms): 39 to 54 s each on 8 vCPUs (AMD EPYC).", "a search of outer waters by a learned potential (OrbMol-v2, with a cheap continuum), 9 runs (46 to 53 atoms): 451 to 1,155 s each on 32 vCPUs (AMD EPYC, Intel Xeon).", "relaxation with outer waters by B3LYP-D4 in C-PCM water, in PySCF, 15 runs (46 to 53 atoms): 384 to 3,329 s each on 16 vCPUs (AMD EPYC, Intel Xeon).", "a search of outer waters by a learned potential (OrbMol-v2, with a cheap continuum), with a closed-shell stand-in for the centre, 6 runs (46 to 53 atoms): 725 to 1,313 s each on 32 vCPUs (AMD EPYC, Intel Xeon).", "def2-TZVPD single points in PySCF, in three functionals in SMD water, 9 runs (46 to 53 atoms): 429 to 1,822 s each on 16 vCPUs (AMD EPYC, Intel Xeon).", "vibrations with outer waters by B3LYP-D4 in C-PCM water, in PySCF, 9 runs (46 to 53 atoms): 984 to 2,385 s each on 32 vCPUs (AMD EPYC)."]}